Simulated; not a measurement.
{"formula": "Sr2AgIn3Sn4", "space_group": "P-4m2", "property": "orbital make-up of the electronic states", "method": {"name": "r²SCAN, with Löwdin's projections of the states", "program": "our DFT code", "known_error": "In our tests on 61 crystals, our DFT code and VASP agreed within 0.05 eV on a centre and 1 point on a share nine times in ten, but another choice of orbitals often changes a share by 10 to 60% of itself, and typically moves a centre by 0.1 eV, or by 0.3 for an early metal's d and 0.7 for a metal's p."}, "notes": ["Our DFT code projects the states on free atoms' orbitals, made orthogonal by Löwdin's method, and our own script averages over energy, so counts and shares are approximate.", "A shell's centre is the mean energy of the middle 80% of its filled states, over all its element's atoms, and its marks are the means around their 10% and 90% points. Its count includes its share of the bonds, so a formally empty shell has one too.", "Energies are from the Fermi level, and states are counted down to −12 eV, or −17 for In 5s, In 5p, Sn 5s and Sn 5p. A shell may have gaps between its marks, so its centre is a mean and needn't be a level. Weight in a distant band can pull a mark far out, and the centre too.", "Densities of states are of both spins, and are converged to about 5%, except beside narrow peaks and in dips. Those at the Fermi level are averaged over about 0.1 eV, so beside a steep edge they take in its tail.", "The rest of the states lies in shells that aren't named, such as most elements' outer s, or in no orbital, as between the atoms. Most metals' empty p shells aren't projected on, so their neighbours' counts and shares take in part of that weight.", "The empty d shell of Sr is projected on for the shares, and not for the counts.", "The d shell of Sr is wide enough to take in part of the neighbours' states, so its weight at the Fermi level can be too high.", "These states are calculated without spin–orbit coupling, which would split In 5p and Sn 5p.", "The remaining notes are on the crystal's structure and ground state.", "r²SCAN puts grey tin, the reference for Sn, about 0.1 eV per atom too far below white tin, the metal (against the real difference in Mehl et al., arXiv:2010.07168). So a metal's formation energy can be about 0.1 eV too high for each Sn atom, as our fit to measured intermetallics also finds, with a wide scatter. That changes its energy above the hull only where elemental Sn is a competing phase."], "values": {"filled_shells": {"Ag 4d": {"electrons_per_atom": 9.8, "centre_eV": -4.96, "lower_mark_eV": -5.4, "upper_mark_eV": -4.2}, "In 5s": {"electrons_per_atom": 1.2, "centre_eV": -6.24, "lower_mark_eV": -9.6, "upper_mark_eV": -2.1}, "In 5p": {"electrons_per_atom": 2.3, "centre_eV": -3.75, "lower_mark_eV": -8.5, "upper_mark_eV": -1.0}, "Sn 5s": {"electrons_per_atom": 1.4, "centre_eV": -7.43, "lower_mark_eV": -9.8, "upper_mark_eV": -2.4}, "Sn 5p": {"electrons_per_atom": 3.0, "centre_eV": -2.9, "lower_mark_eV": -6.7, "upper_mark_eV": -0.7}}, "states_at_the_fermi_level_per_eV_per_atom": 0.28, "mean_states_per_eV_per_atom_in_ranges_from_the_fermi_level": {"−1.5 to 0 eV": 0.38, "−0.3 to 0 eV": 0.3, "0 to 0.3 eV": 0.33, "0 to 1.5 eV": 0.46}, "shares_at_the_fermi_level_percent": {"Sn 5p": 42, "In 5p": 17, "Sr 4d": 12, "In 5s": 10, "Sn 5s": 9, "Ag 4d": 1, "the rest": 10}, "states_at_the_fermi_level_per_eV_per_atom_of_its_element": {"Sr 4d": 0.17, "Ag 4d": 0.034, "In 5s": 0.091, "In 5p": 0.16, "Sn 5s": 0.061, "Sn 5p": 0.29}}, "structure": {"cell": {"a": 5.095, "c": 11.361}, "sites": [["Sr", "2g", 0, 0.5, 0.2348], ["Ag", "1a", 0, 0, 0], ["In", "1b", 0.5, 0.5, 0], ["In", "2g", 0, 0.5, 0.6299], ["Sn", "1c", 0.5, 0.5, 0.5], ["Sn", "1d", 0, 0, 0.5], ["Sn", "2g", 0, 0.5, 0.8754]], "relaxed_in": "r²SCAN", "starting_structure": "a calculated one from the Alexandria database"}, "ground_state": {"method": "r²SCAN", "program": "our DFT code", "energy_above_hull_meV_per_atom": 99, "magnetic_order": "none"}, "notes_on_the_results": {"notes": ["Within 1.5 eV of the Fermi level the density of states, per eV and atom and averaged over about 0.1 eV, is highest (0.72) at +1.45 eV. Within 1.5 eV of the Fermi level it is lowest (0.28) at the Fermi level."]}, "run_times": {"this_property": ["Our DFT code, r²SCAN single point with density of states, 2 runs (10 atoms, 147 k-points, 1,014-point k-mesh for the density of states): 39 to 40 s each on 16 vCPUs (AMD EPYC).", "Of these, the runs added for the analysis of the shells (methods run: r²SCAN) used 10 vCPU-minutes.", "Of these, the runs added for the analysis of the Fermi level (methods run: r²SCAN) used 11 vCPU-minutes.", "A calculation may also rest on runs that weren't added for it."]}}